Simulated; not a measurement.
{"formula": "BaLa2Mn2O7", "space_group": "I4/mmm", "property": "magnetic moments under pressure", "method": {"name": "r²SCAN+U (U = 1.7 eV on Mn), from cells of slightly less and more volume with the shape and atoms relaxed, at 0 K", "program": "dft", "known_error": "In our tests of r²SCAN on three strongly magnetic metals, the net moment's fall with pressure was within 12% of the measured one in two of them, but three times too small in YFe₂, and in 29 crystals whose d ln m/d ln V was 1 or more, another meta-GGA found no magnetic order in half, and typically differed by a factor of two in the rest."}, "notes": ["The remaining notes are on the crystal's structure and ground state.", "r²SCAN+U can choose the wrong magnetic order, or give one to a crystal that really has none."], "caution": "The crystal's structure or ground state is in some doubt; see the notes after the results.", "structure": {"cell": {"a": 3.94, "c": 20.73}, "sites": [["Ba", "2a", 0, 0, 0], ["La", "4e", 0, 0, 0.1818], ["Mn", "4e", 0, 0, 0.4022], ["O", "2b", 0, 0, 0.5], ["O", "4e", 0, 0, 0.295], ["O", "8g", 0, 0.5, 0.1055]], "relaxed_in": "r²SCAN+U (U = 1.7 eV on Mn)", "starting_structure": "a guess, made by putting other elements into another crystal's structure, and relaxing or resizing it with learned potentials"}, "values": {"log_moment_slope_with_log_volume": 0.31, "hydrostatic_bulk_modulus_GPa": 153}, "ground_state": {"method": "r²SCAN+U", "program": "dft", "energy_above_hull_meV_per_atom": 2, "magnetic_order": "ferromagnetic", "kind_of_order_is_decided_in_this_method": false}, "notes_on_the_results": {"notes": ["With 2% less and more volume (steps of 0.02 in ln V), and the shape and atoms relaxed, in the same magnetic order, the pressure changes by +3.21 and −2.92 GPa, which is a bulk modulus of 153 GPa. Each 1% of volume changes a by 0.33% and c by 0.33%.", "The integral of the spin density's size, which is 0.72 μB per atom, changes by −0.59% when squeezed and by +0.64% when stretched, so d ln m/d ln V is 0.31. The net moment doesn't change.", "The remaining notes are on the crystal's structure and ground state.", "The magnetic order is undecided, since the lowest states are too close to rank with confidence.", "The Mn ions lie on a symmetry axis and, by a rough count from the net moment, may have their d level partly filled, and no run started from a Jahn–Teller distortion that alternates from ion to ion. So r²SCAN+U could have missed a gap that needs such a distortion, or an order of the orbitals or charges.", "The crystal comes out as a metal with its U, which suits insulators: a U favours moments, and an order of charges or orbitals that would open a gap can be missed."]}, "run_times": {"this_property": ["r²SCAN+U relaxation in a fixed cell, 5 runs (12 atoms, 675 k-points, spin-polarised): from 18 s to 34 s (both of those: 4 steps) on 16 vCPUs (AMD EPYC), summing to 2.1 min."]}}